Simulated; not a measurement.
{"formula": "CuSe4S2Br2", "space_group": "P-1", "property": "band gap", "method": {"name": "HSE06, without phonons or spin–orbit coupling", "program": "dft", "known_error": "In our tests on 44 magnetic insulators of 3d metals, HSE06 missed the measured gap, mostly an edge of absorption, by 0.7 eV on average, and was usually too wide."}, "notes": ["Whether the gap is direct is judged in the zone of the magnetic cell, which is twice as large as the crystal's primitive cell and folds its bands.", "The remaining notes are on the crystal's structure and ground state.", "r²SCAN binds monovalent Cu in halides too weakly against divalent Cu and the metal, by 0.3 to 0.5 eV for each Cu atom in our tests against measurement. So it makes the real CuCl, CuBr and CuI unstable, and halides with less Cu too stable.", "r²SCAN+rVV10 can choose the wrong magnetic order, or give one to a crystal that really has none."], "caution": "The crystal's structure or ground state is in some doubt; see the notes after the results.", "structure": {"cell": {"a": 4.105, "b": 7.665, "c": 7.909, "alpha": 65.95, "beta": 87.22, "gamma": 83.97}, "sites": [["Cu", "1a", 0, 0, 0], ["Se", "2i", 0.1537, 0.2328, 0.4775], ["Se", "2i", 0.1634, 0.7208, 0.2792], ["S", "2i", 0.069, 0.5141, 0.7557], ["Br", "2i", 0.4351, 0.8636, 0.8565]], "relaxed_in": "r²SCAN+rVV10", "starting_structure": "a calculated one, made by putting other elements into a structure from the Materials Project or the Crystallography Open Database and relaxing it with the learned potential PET-OMat"}, "values": {"band_gap_eV": 1.33, "gap_type": "indirect", "least_direct_gap_eV": 1.4, "sizes_of_the_largest_moments_within_atomic_spheres_μB": {"Cu": 0.47}}, "ground_state": {"method": "r²SCAN+rVV10", "program": "dft", "energy_above_hull_meV_per_atom": 33, "band_gap_eV": 0.52, "magnetic_order": "antiferromagnetic"}, "notes_on_the_results": {"notes": ["The remaining notes are on the crystal's structure and ground state.", "The crystal's relaxation moved far from the starting structure."]}, "run_times": {"this_property": ["HSE06 single point with band energies (18 atoms, 20 k-points, bands at 11 k-points, spin-polarised): 70 s on 16 vCPUs (Intel Xeon)."]}}